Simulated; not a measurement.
{"formula": "Rb3Ac2UTe6", "space_group": "C2/m", "property": "refractive index and optical absorption", "method": {"name": "r²SCAN+rVV10 by independent particles, moved to HSE06's gap, without excitons, local fields, phonons or spin–orbit coupling", "program": "dft", "known_error": "We have no test on magnets, and in our tests on 54 other crystals with direct gaps over 1.2 eV, it missed the refractive index measured below the gap by 3% on average."}, "notes": ["Spin–orbit coupling, which is left out, splits a partly filled f shell, and may change the gap and this spectrum markedly.", "The onsets share the error of HSE06's gap. We have no test on such magnets, and in our tests on four magnetic dioxides of actinides HSE06 missed the measured gap by 0.3 eV on average.", "Coordinates of k are in the reciprocal axes of the conventional cell.", "The remaining notes are on the crystal's structure and ground state.", "A partly filled 5f shell has several states in r²SCAN, and a calculation can end in one that is up to 0.1 eV per atom above the lowest, with another gap and another ranking of the magnetic orders.", "The ground state's moments on uranium are the spins alone, without the orbital moments that spin–orbit coupling brings. The real moments on uranium, and their order, may be quite different, or they may vanish.", "With moments on an open 5f shell, the gap in r²SCAN+rVV10 was typically one to two thirds of HSE06's in our tests, both without spin–orbit coupling, which may narrow them.", "With spin–orbit coupling a gap in r²SCAN+rVV10 is usually too narrow, so it needn't be nearer the real one than the gap without.", "r²SCAN+rVV10 can choose the wrong magnetic order, or give one to a crystal that really has none."], "caution": "Some of these results are doubtful; see the notes after them.", "values": {"refractive_index_at_long_wavelengths": 2.3, "electronic_permittivity": 5.3, "refractive_index_at_589_nm": 2.33, "refractive_index_at_589_nm_by_polarisation": {"nearly perpendicular to the ab plane": 2.3, "along b": 2.34, "at 4° from a": 2.35}, "birefringence_at_long_wavelengths": 0.139, "birefringence_at_589_nm": 0.048, "abbe_number": null, "onset_of_direct_absorption_at_1_per_μm_eV": 1.64, "onset_above_band_gap_eV": 0.04, "onset_of_direct_absorption_at_10_per_μm_eV": 3.62, "direct_absorption_at_589_nm_per_μm": 4.4, "efficiency_of_an_ideal_solar_cell_0.5_μm_thick_by_direct_absorption_percent": 25.7}, "structure": {"cell": {"a": 8.276, "b": 14.336, "c": 8.879, "beta": 108.13}, "sites": [["Rb", "2a", 0, 0, 0], ["Rb", "4g", 0, 0.3305, 0], ["Ac", "4h", 0, 0.1663, 0.5], ["U", "2d", 0, 0.5, 0.5], ["Te", "4i", 0.2492, 0, 0.7144], ["Te", "8j", 0.2324, 0.3386, 0.7134]], "relaxed_in": "r²SCAN+rVV10", "starting_structure": "a calculated one from the Alexandria database"}, "ground_state": {"method": "r²SCAN+rVV10", "program": "dft", "energy_above_hull_meV_per_atom": 4, "magnetic_order": "ferromagnetic", "kind_of_order_is_decided_in_this_method": false}, "notes_on_the_results": {"notes": ["Every transition is moved up by 0.97 eV, which makes the least direct gap 1.63 eV, as in HSE06. The band gap in HSE06 is 1.60 eV, and without phonons nothing is absorbed between the two.", "The transition across r²SCAN+rVV10's least direct gap, at the zone-boundary point k = (0, 1, 0), is weak: its Kane energy 2|p|²/m is 0.20 eV, as a mean over polarisations. That is summed over the 2 transitions within about 0.03 eV of the lowest. The first transition at that point whose mean Kane energy is 1 eV or more lies 1.85 eV higher.", "The polarisations' onsets lie close together: their spread, from where one reaches 1 per μm to where all do, is 0.03 eV.", "Up to 9 eV, the mean ε₂, smoothed by 0.1 eV, has peaks of 1.0 at 1.9 eV, 6.3 at 4.2 eV and 9.1 at 6.5 eV.", "Light of 589 nm lies above the direct gap, so the index there is the real part of a complex one, which we haven't tested and which can change fast with the wavelength. The mean index rises by 0.0188 from 656 to 486 nm, for an Abbe number of 70.4, which doesn't count, since the crystal absorbs at or near those wavelengths.", "Sunlight (AM1.5G) offers 25.3 mA/cm² above the band gap of 1.60 eV, of which a film 500 nm thick on a mirror, with no reflection at its front, absorbs 21.5. With only the radiative loss of a perfect absorber with that gap, a film's efficiency would be 25.7%. That is as uncertain as the absorption near the edge.", "The shift exceeds the gap that it corrects, so the strength of the absorption near the edge is uncertain. Where that absorption is strong, the index is uncertain too, even at long wavelengths. In a magnet one shift for all transitions is crude, and those within an ion's own shell, which colour many such crystals, are missing. With uranium, spin–orbit coupling could lower the edge by anything from almost nothing to about 1.2 eV, and no value from this spectrum is corrected for that. If p, d or f levels of uranium and Te form a band edge, spin–orbit coupling mixes them, which can brighten a weak or forbidden transition, though not one that parity forbids. r²SCAN+rVV10 misplaces the f levels of uranium, so the transitions from or to them are unreliable.", "The remaining notes are on the crystal's structure and ground state.", "The magnetic order is undecided, since the lowest states are too close to rank with confidence. The spins lie 8.3 Å or more apart and hardly couple, so they would be paramagnetic at all but the lowest temperatures.", "The gap depends on the order: in r²SCAN+rVV10 and on the same k-points, another state, with opposed spins and no net moment, has a gap that is 0.09 eV wider."]}, "run_times": {"this_property": ["HSE06 single point with band energies, 2 runs (12 atoms, 12 k-points, bands at 4 k-points, spin-polarised): 7.3 to 7.5 min each on 32 vCPUs (Intel Xeon).", "PBEsol+U single point, 2 runs (12 atoms, 6 k-points, spin-polarised): 18 s to 3.8 min each on 4 vCPUs (Intel Xeon).", "PBEsol+U search for the lowest filling of the orbitals (12 atoms, 6 k-points, spin-polarised, light settings): 2.3 min on 4 vCPUs (Intel Xeon).", "r²SCAN+rVV10 single point with independent-particle optics (12 atoms, 96 k-points, 119 empty bands, k·p interpolation between the k-points, spin-polarised): 31 min on 32 vCPUs (Intel Xeon).", "r²SCAN+rVV10 single point with independent-particle optics (12 atoms, 96 k-points, 1 k-point for the optics, 58 empty bands, spin-polarised): 3.3 min on 16 vCPUs (Intel Xeon).", "Together these used 26 vCPU-hours."]}}